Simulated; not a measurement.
{"formula": "Hf6InSb2", "space_group": "P-62m", "property": "relaxed structure and formation energy", "method": {"name": "r²SCAN", "program": "dft", "known_error": "On compounds other than oxides and halides in our tests, it missed measured formation enthalpies by 0.06 eV per atom and volumes by 1.6% on average. Its competing phases and elements may have used any of our builds. Put on one zero, their energies agreed within 0.13 meV per atom in nine of ten, but about one magnetic run in fifty ended in another state."}, "notes": ["A learned potential took the relaxation's first steps, and DFT finished it. No distortion of lower symmetry was looked for, except any that an order of spins or orbitals brings, so the crystal may be unstable against one.", "The values with spin–orbit coupling rest on a further run, with no atom moved. All the others leave it out.", "The hull is built from a list of measured and predicted phases of these elements, in the same method. Most of those were relaxed by a learned potential and then loosely by DFT, which in a few left the potential's cell as it was.", "In our tests the cohesive energies of 22 transition metals missed by 0.4 eV per atom on average, and a compound carries its elements' errors in proportion.", "The states at the Fermi level are averaged over about 0.1 eV.", "A label such as Hf1 counts that element's sites, in the structure's order.", "The formation energy is relative to hcp Hf, tetragonal In and rhombohedral Sb.", "Our list of phases has no other structure of this formula, so none was compared."], "structure": {"cell": {"a": 7.609, "c": 3.949}, "sites": [["Hf", "3f", 0.407, 0, 0], ["Hf", "3g", 0.745, 0, 0.5], ["In", "1a", 0, 0, 0], ["Sb", "2d", "1/3", "2/3", 0.5]], "relaxed_in": "r²SCAN", "before_relaxation": {"source": "a calculated one from the Alexandria database", "space_group": "P-62m", "cell": {"a": 7.659, "c": 3.938}, "sites": [["Hf", "3f", 0.4066, 0, 0], ["Hf", "3g", 0.7433, 0, 0.5], ["In", "1a", 0, 0, 0], ["Sb", "2d", "1/3", "2/3", 0.5]]}}, "values": {"formation_energy_eV_per_atom": -0.392, "energy_above_hull_meV_per_atom": 49, "cohesive_energy_eV_per_atom": 5.47, "band_gap_eV": 0.0, "states_at_fermi_level_per_eV_per_atom": 0.3, "unenhanced_sommerfeld_coefficient_mJ_per_K2_per_mol_of_atoms": 0.71, "density_g_per_cm3": 11.99, "volume_Å3_per_atom": 22.0, "magnetic_order": "none", "formation_energy_with_spin_orbit_eV_per_atom": -0.395, "band_gap_with_spin_orbit_eV": 0.0, "states_at_fermi_level_with_spin_orbit_per_eV_per_atom": 0.31, "dimensions_of_bonding": 3, "is_polar": false, "nearest_neighbours_Å": {"Hf–In": 2.77, "Hf–Sb": 2.88}, "neighbours": {"Hf1": "4 Sb at 3.04 Å, 1 In at 3.10 Å and 6 Hf (2 at 3.24 and 4 at 3.35 Å)", "Hf2": "2 In at 2.77 Å, 2 Sb at 2.88 Å and 8 Hf (2 at 3.24, 4 at 3.35 and 2 at 3.36 Å)", "In": "9 Hf (6 at 2.77 and 3 at 3.10 Å) [tricapped trigonal prism]", "Sb": "9 Hf (3 at 2.88 and 6 at 3.04 Å)"}, "shortest_distances_of_other_pairs_Å": {"In–In": 3.95, "Sb–Sb": 3.95}, "lowest_mixture_of_other_formulas": [{"formula": "Hf5InSb2", "space_group": "I4/mcm", "share_of_atoms": 0.593, "formation_energy_eV_per_atom": -0.485, "structure_is_by_analogy": true}, {"formula": "Hf3Sb", "space_group": "I-4", "share_of_atoms": 0.296, "formation_energy_eV_per_atom": -0.439, "structure_is_from": "the Materials Project"}, {"formula": "Hf2In", "space_group": "I4/mmm", "share_of_atoms": 0.111, "formation_energy_eV_per_atom": -0.22, "structure_is_by_analogy": true}], "energy_above_that_mixture_meV_per_atom": 49}, "notes_on_the_results": {"notes": ["No lower state came from starting with parallel spins."]}, "run_times": {"relaxation_and_ground_state": ["The learned potential PET-MAD, first guess at the structure, which DFT may not use (9 atoms): 14 s on 4 vCPUs (AMD EPYC).", "r²SCAN single point, 5 runs (9 atoms): from 8 s (225 k-points, light settings) to 63 s (637 k-points) on 4 vCPUs, summing to 2.8 min.", "r²SCAN relaxation (9 atoms, 250 k-points, 7 steps): 28 s on 4 vCPUs (AMD EPYC).", "r²SCAN single point with band energies (9 atoms, 250 k-points, bands at 128 k-points): 12 s on 16 vCPUs (AMD EPYC).", "r²SCAN single point with density of states (9 atoms, 128 k-points, 1,024-point k-mesh for the density of states): 43 s on 4 vCPUs (Intel Xeon).", "r²SCAN+SOC single point with density of states (9 atoms, 128 k-points, 1,024-point k-mesh for the density of states): 34 s on 16 vCPUs (AMD EPYC).", "Together these used 29 vCPU-minutes."]}}